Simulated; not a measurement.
{"formula": "Hf6Pd7Al16", "space_group": "Fm-3m", "property": "vacancy", "of": {"defect": "Al vacancy", "site": ["Al", "32f", 0.1202, 0.1202, 0.1202], "charge": 0}, "method": {"name": "r²SCAN supercell, relaxed in a fixed cell", "program": "dft", "known_error": "In 25 pure metals the vacancy's energy was 0.3 eV from the measured one on average and up to 1.1 eV off; no alloy or metallic compound was checked, and of magnetic compounds only two oxides, whose O vacancies were 0.3 and 0.9 eV too high."}, "notes": ["It is in a supercell of 58 atoms that repeats every 8.7 Å.", "In the compound the chemical potential of Al is at most its element's, and wherever it is lower, the vacancy costs less by as much.", "An element's sites are numbered in the order in which the structure lists them.", "The values leave out spin–orbit coupling."], "values": {"formation_energy_with_its_atom_put_in_its_element_eV": 1.79, "the_same_with_no_atom_moved_eV": 2.03, "element_as": "fcc Al (space group Fm-3m)", "change_of_net_moment_muB": 0.0}, "structure": {"cell": {"a": 12.313}, "sites": [["Hf", "24e", 0.3171, 0, 0], ["Pd", "4a", 0, 0, 0], ["Pd", "24d", 0, 0.25, 0.25], ["Al", "32f", 0.1202, 0.1202, 0.1202], ["Al", "32f", 0.3341, 0.3341, 0.3341]], "relaxed_in": "r²SCAN", "starting_structure": "a calculated one from the Materials Project"}, "ground_state": {"method": "r²SCAN", "program": "dft", "energy_above_hull_meV_per_atom": 0, "magnetic_order": "none"}, "notes_on_the_results": {"notes": ["Of the sites that DFT relaxed, the cheapest is Al1.", "Relaxing moves the nearest atoms: 4 Pd by between 0.02 Å inwards and 0.11 Å outwards; 6 Al by 0.09 Å inwards on average.", "A learned potential (PET-OMat) gave DFT its first guesses, and found no other low minimum by pushing the atoms around this vacancy. Also relaxed: Al2, 0.48 eV higher (its largest move is Al's 0.14 Å). That comparison is only on the relaxation's coarser k-points."]}, "run_times": {"this_property": ["The learned potential PET-OMat, relaxations of a supercell with a vacancy (57 atoms, 2 defect positions): 37 s on 16 vCPUs (AMD EPYC).", "r²SCAN relaxation in a fixed cell, 3 runs (25 k-points): from 33 s (57 atoms, 4 steps) to 56 s (57 atoms, 5 steps) on 16 vCPUs (AMD EPYC), summing to 2.1 min.", "r²SCAN single point, 8 runs: from 25 s (29 atoms, 400 k-points) to 3.5 min (57 atoms, 200 k-points) on 16 vCPUs (AMD EPYC), summing to 12 min.", "r²SCAN single point (29 atoms, 50 k-points): 23 s on 4 vCPUs (AMD EPYC).", "Together these used 3.9 vCPU-hours.", "Its runs, timed or not, include those on the perfect crystal, but not any shared ones behind its element's energy."]}}